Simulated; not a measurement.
{"formula": "NiAgAl2", "space_group": "P4/mmm", "property": "optical response and colour of a metal", "method": {"name": "r²SCAN", "program": "dft", "known_error": "In our tests on 21 metals, its reflectance near 633 nm missed the measured one by 4 percentage points in the median, but by 19 to 28 in copper, TiN and AuAl₂, and in an earlier test by 38 in VN."}, "notes": ["The spectrum is that of independent particles, without local fields or spin–orbit coupling. The free electrons' damping isn't calculated, but taken as 0.1 eV. The transitions between bands are smeared by 0.1 eV, and their lifetimes, which would smooth peaks and dips, are left out.", "A reflectance is a flat surface's at normal incidence, and the colour is that of its mirror reflection in daylight. They and ε are means over polarisations. The film is free-standing and has that mean ε, and the sunlight is AM1.5G. The sphere is far smaller than the wavelength, and a value for a range is a mean over photon energy. The dip is the lowest clear local minimum from 390 to 750 nm, and its place is only rough.", "r²SCAN puts the filled d bands of Ag too high, so any transitions from them begin too low, in a true metal by some tenths of an eV.", "The lowest plasmon is taken as the first energy at which ε₁ rises through zero with an ε₂ under 2, or under 5 if that zero is sharp. The strongest peak of energy loss can lie far higher. Over 8 eV ε₁ often grazes zero, so the plasmon can be many eV wide, and another zero could have counted. Its energy hasn't been tested against measurement."], "values": {"unscreened_plasma_energy_of_free_electrons_eV": 7.23, "least_unscreened_plasma_energy_over_polarisations_eV": 7.09, "polarisation_of_plasmon_and_onset": "none, as they are those of the mean ε", "lowest_plasmon_eV": 16.43, "interband_onset_eV": null, "reflectance_percent": {"450 nm": 59, "550 nm": 53, "633 nm": 55, "650 nm": 55}, "permittivity_at_633_nm": {"ε1": -3.8, "ε2": 19}, "dip_in_reflectance": {"wavelength_nm": 570, "reflectance_percent": 52}, "interband_ε2": {"0.5 eV": 9.6, "0.75 eV": 4.3, "1 eV": 9.8, "1.25 eV": 8.9, "1.5 eV": 16, "2 eV": 17, "3 eV": 12, "5 eV": 7.7}, "plasmonic_quality_−ε1/ε2_at_633_nm": 0.2, "colour_CIELAB": {"L*": 78, "a*": 1, "b*": -4, "C*": 4}, "sunlight_absorbed_by_an_opaque_piece_percent": 36, "daylight_through_a_10_nm_film_percent": 25, "width_of_hyperbolic_range_eV": 0.0, "absorption_of_a_small_sphere_in_water_um2_per_um3": {"400 to 700 nm": 16, "700 to 1350 nm": 7.1}, "mean_interband_ε2_from_800_to_2500_nm": 9.1}, "structure": {"cell": {"a": 2.892, "c": 6.649}, "sites": [["Ni", "1a", 0, 0, 0], ["Ag", "1b", 0, 0, 0.5], ["Al", "2h", 0.5, 0.5, 0.2104]], "relaxed_in": "r²SCAN", "starting_structure": "a calculated one from the Alexandria database"}, "ground_state": {"method": "r²SCAN", "program": "dft", "energy_above_hull_meV_per_atom": 76, "magnetic_order": "none"}, "notes_on_the_results": {"notes": ["The free electrons' plasma energy is 7.23 eV (7.1 across c and 7.5 along c). The mean ε₁ first rises through zero at 3.79 eV, but with an ε₂ of 8.8 that is too damped to count as a plasmon. The lowest zero that is sharp, or has little loss, is the plasmon at 16.43 eV.", "Up to 8 eV, the mean ε₂ of the transitions between bands has local peaks of 19 at 1.8 eV and 12 at 4.2 eV. It is already over 1 at 0.3 eV, the lowest energy that is looked at, so no onset is given. A clear window, in which it stays under 1 just above the plasmon, is looked for only where the plasmon lies under 5 eV.", "At 633 nm, by axis, ε is −0.73 + 15i across c and −9.9 + 27i along c. Depending on the polarisation, it reflects 50% across c and 66% along c, a contrast of 16 points.", "Between 0.5 and 5 eV, a small sphere of it in water absorbs with its most prominent peak at 3.61 eV, where its cross-section for each volume is 43 μm² per μm³ and ε is −4.5 + 8.0i for the polarisation that absorbs most. By 5 eV that cross-section has risen further, to 72. The sphere's plasmon needs ε₁ near −3.5 and a small ε₂.", "From 2.03 eV to 2.48 eV, ε₁ is negative for one polarisation and positive for another, and that is the widest of several such stretches. But to count as hyperbolic it has to be larger in size than ε₂ in both, and no such range is 0.05 eV wide. Within that stretch it comes nearest at 2.20 eV, where ε is 3.0 + 15i across c and −9.2 + 21i along c."]}, "run_times": {"this_property": ["r²SCAN single point with independent-particle optics (4 atoms, 1,024 k-points, 45 bands, k·p interpolation between the k-points): 29 s on 4 vCPUs (AMD EPYC)."]}}